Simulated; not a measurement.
{"title": "Si₂H₆(g) → SiH₃* + SiH₃*, at two bonded surface atoms (bare Ge and bare Ge) on otherwise H-covered Ge(110)", "sort": "dissociative adsorption", "process": "epitaxy on Ge from the vapour, or its doping, pretreatment or contamination", "equation": "Si₂H₆(g) → SiH₃* + SiH₃*", "surface": "H-covered Ge(110): unreconstructed. Each dangling bond bears H, except at the reacting site. The site is two bonded surface atoms (Ge and Ge), which are bare. What it costs to uncover a site isn't counted. In the equation, * marks a group on the surface.", "molecules": ["disilane"], "series": [{"series": "dissociative adsorption, as the crystal changes (reaction: Si₂H₆(g) → SiH₃* + SiH₃*; face: (110); cover of the other sites: H; site: two bonded surface atoms)", "what_changes": "the crystal", "here": "Ge, at two bonded surface atoms (bare Ge and bare Ge)"}, {"series": "dissociative adsorption, as the reaction changes (crystal: Ge; face: (110); cover of the other sites: H; at two bonded surface atoms (bare Ge and bare Ge))", "what_changes": "the reaction", "here": "Si₂H₆(g) → SiH₃* + SiH₃*"}, {"series": "dissociative adsorption, as the face changes (reaction: Si₂H₆(g) → SiH₃* + SiH₃*; crystal: Ge; cover of the other sites: H)", "what_changes": "the face", "here": "(110), at two bonded surface atoms (bare Ge and bare Ge)"}], "method": {"slab": "The slab has 5 atomic layers, and was built at the bulk's r²SCAN+rVV10 lattice constants. Its lowest layer is held, as is the underside's ending of H. The top's reconstruction and cover were chosen, and weren't tested against others. For this record DFT relaxed all but the 24 held atoms of the slab's 82 (Ge₆₀H₂₂), in a periodic cell of 12.00 by 11.31 Å at 90° (1.36 nm²) that is 27.5 Å high.", "dft": "Plane-wave PAW DFT in our DFT code, with a cutoff of 510 eV (around which the plane waves fade out), a 2×2 mesh of k-points shifted from Γ by 0.5 and 0.5 of a step, Gaussian smearing of 0.02 eV and a dipole correction. Each gas is one molecule in a box, at the same cutoff. Structures were converged on r²SCAN+rVV10's own forces, to 0.03 eV/Å unless a doubt says otherwise, by our optimiser, in which a learned potential only chooses the next point. Each energy is then a single point with a search for lower electronic states, magnetic ones included. The values in HSE06-D3(BJ), rev-vdW-DF2 and RPBE are such single points on r²SCAN+rVV10's structures, and not those methods' own minima or saddles. RPBE has no dispersion term, so can put a state that dispersion binds, as it does a large adsorbed molecule, far too high.", "search": "Paths were searched with the potential PET-MAD (PET-MAD-S 1.6, learned from r²SCAN without spin), with D3(BJ) added. From 2 choices of reacting atoms it relaxed 108 poses with the bonds half made, tried to climb from 16 of them to saddles, and drove the bonds from 10 other starts, and found 11 paths, repeats included. 4 of the lowest paths were then tried in DFT. The record gives one that runs downhill from the gas if there is one, and otherwise the lowest, preferring those without side reactions. Each saddle has a negative curvature in DFT, and was followed down on both sides. A lower path, or another reaction altogether, may exist. Any barrier between the gas and the path's start wasn't searched for in DFT.", "clusters": "A value “on a cluster” is the slab's in HSE06-D3(BJ), plus the named method's less HSE06-D3(BJ)'s on H18Ge6Si2, which is cut from each structure around the reacting atoms, with H on its 10 cut bonds. A gas is its own cluster. Those runs are our DFT code's, all-electron and scalar-relativistic, with the functionals in x2c-TZVPPall with added diffuse functions, and with no counterpoise correction. CCSD(T) is on restricted Hartree–Fock orbitals, with a frozen core and frozen natural orbitals, in x2c-TZVPPall, and MP2 adds the step to x2c-QZVPPall with diffuse functions, without extrapolating. Whatever the cluster leaves out, such as most of a molecule's binding by dispersion, stays the hybrid's. As a test of the cut, the change from r²SCAN+rVV10 to HSE06-D3(BJ) in the barrier differs by 0.01 eV between cluster and slab, or 1% of that value.", "zero_point_terms": "They are harmonic, from the vibrations of 16 atoms at and around the reacting bonds, with all the others held. Each is for r²SCAN+rVV10's own states, and needn't suit a method whose value is between others.", "warnings": "The optimiser's points go through the program's interface for dynamics, which can warn of a trajectory's energy whenever the search jumps to an unrelated structure. A real change of electronic state at a given structure shows against its single point, and is then listed as a doubt."}, "known_errors": ["This sort of step missed our check against measurements. Against 3 measured activation energies of hydrides' and HCl's sticking on Si(001) and Ge(001), with zero-point terms added and the lowest of our mechanisms for each, r²SCAN+rVV10 was off by 0.33 eV on average (98% of their mean size), and too low in each. On the same structures the error was 0.26 eV (77%) in HSE06-D3(BJ), 0.21 eV (62%) in rev-vdW-DF2, 0.19 eV (57%) in RPBE. An apparent activation energy of sticking is only a rough measure of the saddle's energy from the gas.", "In 94 random steps of this kind, a second search with two to four times the tries found a path more than 0.1 eV lower, or one with no barrier, in 6, where barriers averaged 1.0 eV. Six slower ones hadn't ended, and neither search can find a mechanism that wasn't among its routes.", "On our structures, mostly of non-metals, VASP's single points repeated 133 of r²SCAN+rVV10's barriers to 0.008 eV on average (1% of their mean size), and 159 reaction energies to 0.012 eV (1%). A finer k-mesh moved such values by under 0.01 eV on average (under 1%), and by 0.17 eV at most.", "Energies are electronic ones, extrapolated to no smearing, with no zero-point, thermal or entropy terms and no spin–orbit coupling. They hold for this slab and coverage, and the slab's size wasn't varied for this case."], "reacting_bonds": {"site_and_mechanism": "SiH₃ goes to a surface Ge atom and SiH₃ to the other", "bonds_to_form": ["Si83–Ge4", "Si84–Ge8"], "bonds_to_break": ["Si83–Si84"]}, "outcome": "One saddle was found on the path.", "values": [{"quantity": "barrier", "definition": "The energy of the saddle less that of the path's start.", "eV": {"r²SCAN+rVV10": 0.78, "CCSD(T) on a cluster": 0.95, "HSE06-D3(BJ)": 0.79, "rev-vdW-DF2": 0.92, "RPBE": 0.99, "ωB97M-V on a cluster": 0.96}, "agreement": "The slab's 3 methods with dispersion span 0.14 eV, or 18% of r²SCAN+rVV10's value.", "zero_point_term_to_add_eV": {"r²SCAN+rVV10": -0.04}}, {"quantity": "saddle's energy from the gas", "definition": "The energy of the saddle less that of the reactants apart. It's negative where the saddle lies below the gas's level.", "eV": {"r²SCAN+rVV10": 0.39, "CCSD(T) on a cluster": 0.5, "HSE06-D3(BJ)": 0.21, "rev-vdW-DF2": 0.58, "RPBE": 1.23, "ωB97M-V on a cluster": 0.46}, "agreement": "The slab's 3 methods with dispersion agree on the sign, and span 0.37 eV, or 95% of r²SCAN+rVV10's value. RPBE, without dispersion, has the same sign as r²SCAN+rVV10.", "zero_point_term_to_add_eV": {"r²SCAN+rVV10": -0.03}}, {"quantity": "reverse barrier", "definition": "The energy of the saddle less that of the path's end.", "eV": {"r²SCAN+rVV10": 2.38, "CCSD(T) on a cluster": 2.69, "HSE06-D3(BJ)": 2.43, "rev-vdW-DF2": 2.15, "RPBE": 2.01, "ωB97M-V on a cluster": 2.64}, "agreement": "The slab's 3 methods with dispersion span 0.28 eV, or 12% of r²SCAN+rVV10's value.", "zero_point_term_to_add_eV": {"r²SCAN+rVV10": -0.09}}, {"quantity": "largest rise", "definition": "Each method's own largest rise from one state to a later one, between the reactants and the products, among the states that it calculated. In r²SCAN+rVV10 it's from the path's start to the saddle.", "eV": {"r²SCAN+rVV10": 0.78, "CCSD(T) on a cluster": 0.95, "HSE06-D3(BJ)": 0.79, "rev-vdW-DF2": 0.92, "RPBE": 1.23, "ωB97M-V on a cluster": 0.96}, "agreement": "The slab's 3 methods with dispersion span 0.14 eV, or 18% of r²SCAN+rVV10's value.", "zero_point_term_to_add_eV": {"r²SCAN+rVV10": -0.04}}, {"quantity": "adsorption energy", "definition": "The energy of the path's start less that of the reactants apart. It's negative where the gas binds, before it reacts. Only places near the reacting sites were searched.", "eV": {"r²SCAN+rVV10": -0.39, "CCSD(T) on a cluster": -0.46, "HSE06-D3(BJ)": -0.58, "rev-vdW-DF2": -0.35, "RPBE": 0.25, "ωB97M-V on a cluster": -0.5}, "agreement": "The slab's 3 methods with dispersion agree on the sign, and span 0.23 eV, or 59% of r²SCAN+rVV10's value. RPBE, without dispersion, has the opposite sign to r²SCAN+rVV10.", "zero_point_term_to_add_eV": {"r²SCAN+rVV10": 0.01}}, {"quantity": "reaction energy", "definition": "The energy of the path's end less that of the reactants apart. It's negative where the step releases energy. The product is the minimum in which this path ends, and may not be the lowest.", "eV": {"r²SCAN+rVV10": -1.99, "CCSD(T) on a cluster": -2.2, "HSE06-D3(BJ)": -2.22, "rev-vdW-DF2": -1.57, "RPBE": -0.78, "ωB97M-V on a cluster": -2.18}, "agreement": "The slab's 3 methods with dispersion agree on the sign, and span 0.65 eV, or 33% of r²SCAN+rVV10's value. RPBE, without dispersion, has the same sign as r²SCAN+rVV10.", "zero_point_term_to_add_eV": {"r²SCAN+rVV10": 0.06}}], "rate_constants": {"about": "log₁₀ of rates in s⁻¹ over one saddle at one site, by harmonic transition-state theory. Each takes its method's energies, and r²SCAN+rVV10's quantum vibrations of the atoms that the zero-point terms cover, with those under 50 cm⁻¹ raised to that. The spread is that of the methods with dispersion. It isn't the whole error, since tunnelling, other paths, anharmonic motion and the other atoms' entropy are left out. None is given where a barrier is too low for the theory, or from a molecule that the method binds by under 3kT. They haven't been checked against measurements, and aren't rates of growth or etching.", "tables": [{"of": "From the gas over the saddle. It's for a free site and an ideal gas at 1 Torr, and holds while adsorbed molecules mostly desorb again. None is given where they would mostly fill the site.", "rates": [{"celsius": 300, "log10_per_second": {"r²SCAN+rVV10": -2.3, "CCSD(T) on a cluster": -3.3, "HSE06-D3(BJ)": -0.8, "rev-vdW-DF2": -4.0, "RPBE": -9.7, "ωB97M-V on a cluster": -2.9}, "spread_in_decades": 3.2}, {"celsius": 400, "log10_per_second": {"r²SCAN+rVV10": -1.8, "CCSD(T) on a cluster": -2.6, "HSE06-D3(BJ)": -0.4, "rev-vdW-DF2": -3.2, "RPBE": -8.1, "ωB97M-V on a cluster": -2.3}, "spread_in_decades": 2.8}, {"celsius": 500, "log10_per_second": {"r²SCAN+rVV10": -1.3, "CCSD(T) on a cluster": -2.0, "HSE06-D3(BJ)": -0.2, "rev-vdW-DF2": -2.6, "RPBE": -6.8, "ωB97M-V on a cluster": -1.8}, "spread_in_decades": 2.4}]}, {"of": "From the path's start over the saddle. The molecule can desorb instead, so this doesn't rank gases by how readily they react.", "rates": [{"celsius": 300, "log10_per_second": {"r²SCAN+rVV10": 5.0, "CCSD(T) on a cluster": 3.5, "HSE06-D3(BJ)": 4.9, "rev-vdW-DF2": 3.8, "RPBE": null, "ωB97M-V on a cluster": 3.5}, "spread_in_decades": 1.5}, {"celsius": 400, "log10_per_second": {"r²SCAN+rVV10": 6.0, "CCSD(T) on a cluster": 4.7, "HSE06-D3(BJ)": 5.9, "rev-vdW-DF2": 4.9, "RPBE": null, "ωB97M-V on a cluster": 4.7}, "spread_in_decades": 1.3}, {"celsius": 500, "log10_per_second": {"r²SCAN+rVV10": 6.7, "CCSD(T) on a cluster": 5.6, "HSE06-D3(BJ)": 6.6, "rev-vdW-DF2": 5.8, "RPBE": null, "ωB97M-V on a cluster": 5.5}, "spread_in_decades": 1.2}]}, {"of": "Backwards from the path's end over the saddle.", "rates": [{"celsius": 300, "log10_per_second": {"r²SCAN+rVV10": -7.6, "CCSD(T) on a cluster": -10.4, "HSE06-D3(BJ)": -8.0, "rev-vdW-DF2": -5.5, "RPBE": -4.4, "ωB97M-V on a cluster": -9.9}, "spread_in_decades": 4.9}, {"celsius": 400, "log10_per_second": {"r²SCAN+rVV10": -4.6, "CCSD(T) on a cluster": -6.9, "HSE06-D3(BJ)": -5.0, "rev-vdW-DF2": -2.8, "RPBE": -1.8, "ωB97M-V on a cluster": -6.5}, "spread_in_decades": 4.1}, {"celsius": 500, "log10_per_second": {"r²SCAN+rVV10": -2.3, "CCSD(T) on a cluster": -4.4, "HSE06-D3(BJ)": -2.7, "rev-vdW-DF2": -0.8, "RPBE": 0.1, "ωB97M-V on a cluster": -4.0}, "spread_in_decades": 3.6}]}]}, "states": {"about": "All of these are r²SCAN+rVV10's, unless a key names another method. An atom's number is its place in the cell, and a bonded neighbour is any atom within about 1.3 times the sum of the covalent radii, which at a saddle can be a mere contact. Energies count from the surface before the step, with any arriving gas far away. An imaginary wavenumber is from DFT's curvature along a direction that the optimiser's model gave, so its size is a lower limit. Stiff vibrations are the harmonic ones above 1300 cm⁻¹, of the atoms around the reacting bonds alone. Bader's charges are left out where their basins were doubtful, and on a slab with covalent bonds between like atoms, where their signs can mislead. Löwdin's are on another scale, and are too positive by the electrons that their orbitals miss, as their mean shows. A slab's gap and edges are those of the whole thin slab at its k-points, surface states and underside included, so they aren't the material's own. Those points omit Γ, so they can overstate even the slab's gap, and serve only to compare states. Where a molecule has no bound empty level, its LUMO is a state of its box. The dipole is the whole cell's, and is positive where its positive end is on top.", "in_order": [{"state": "the surface before the step", "is": "a minimum", "stiff_vibrations_per_cm": [2015, 2043], "bonded_neighbours_Å": {"Ge4": "Ge8 2.43, Ge7 2.43, Ge16 2.43", "Ge8": "Ge4 2.43, Ge5 2.50, Ge20 2.57"}, "loewdin_charges_e": {"Ge4": 0.18, "Ge8": -0.08, "mean of all atoms": 0.03}, "gap_eV": {"r²SCAN+rVV10": 0.98, "HSE06-D3(BJ)": 1.33}, "band_edges_from_the_vacuum_eV": {"r²SCAN+rVV10": {"highest_filled": -5.0, "lowest_empty": -4.02}, "HSE06-D3(BJ)": {"highest_filled": -5.14, "lowest_empty": -3.81}}, "dipole_e_Å": -0.06}, {"state": "the arriving gas", "is": "a molecule of Si₂H₆", "lengths_Å": {"Si83–Si84": 2.34}, "stiff_vibrations_per_cm": [2209, 2214, 2215, 2216, 2224, 2225], "bonded_neighbours_Å": {"Si83": "H88 1.48, H89 1.48, H90 1.48, Si84 2.34", "Si84": "H87 1.48, H86 1.48, H85 1.48, Si83 2.34"}, "loewdin_charges_e": {"Si83": 0.4, "Si84": 0.4, "mean of all atoms": 0.05}, "homo_lumo_gap_eV": {"r²SCAN+rVV10": 7.19, "HSE06-D3(BJ)": 7.45}}, {"state": "the path's start", "is": "a minimum", "energy_eV": -0.39, "lengths_Å": {"Si83–Ge4": 3.82, "Si84–Ge8": 3.37, "Si83–Si84": 2.34}, "stiff_vibrations_per_cm": [1931, 2002, 2032, 2202, 2213, 2226, 2231, 2241], "bonded_neighbours_Å": {"Ge4": "Ge8 2.46, Ge7 2.50, Ge16 2.54", "Ge8": "Ge5 2.45, Ge20 2.45, Ge4 2.46", "Si83": "H90 1.48, H89 1.48, H88 1.49, Si84 2.34", "Si84": "H87 1.48, H86 1.48, H85 1.52, Si83 2.34"}, "loewdin_charges_e": {"Ge4": -0.13, "Ge8": 0.19, "Si83": 0.4, "Si84": 0.43, "mean of all atoms": 0.03}, "gap_eV": {"r²SCAN+rVV10": 1.26, "HSE06-D3(BJ)": 1.62}, "dipole_e_Å": 0.18}, {"state": "the saddle", "is": "a saddle", "energy_eV": 0.39, "lengths_Å": {"Si83–Ge4": 2.57, "Si84–Ge8": 2.6, "Si83–Si84": 2.54}, "angles_deg": {"Si84–Si83–Ge4": 79, "Si83–Si84–Ge8": 92}, "imaginary_wavenumber_per_cm": 179, "stiff_vibrations_per_cm": [1991, 2025, 2054, 2070, 2155, 2192, 2203], "bonded_neighbours_Å": {"Ge4": "Ge7 2.46, Ge8 2.47, Ge16 2.49, Si83 2.57", "Ge8": "H85 1.75, Ge5 2.44, Ge20 2.45, Ge4 2.47, Si84 2.60", "Si83": "H90 1.49, H89 1.51, H88 1.52, Si84 2.54, Ge4 2.57", "Si84": "H86 1.49, H87 1.49, H85 1.69, Si83 2.54, Ge8 2.60"}, "loewdin_charges_e": {"Ge4": -0.05, "Ge8": 0.13, "Si83": 0.4, "Si84": 0.33, "mean of all atoms": 0.03}, "gap_eV": {"r²SCAN+rVV10": 1.88, "HSE06-D3(BJ)": 2.29}, "dipole_e_Å": -0.13, "other_bonds_since_the_reactants": "Ge8–H85 formed"}, {"state": "the path's end", "is": "a minimum", "energy_eV": -1.99, "lengths_Å": {"Si83–Ge4": 2.39, "Si84–Ge8": 2.4, "Si83–Si84": 4.03}, "stiff_vibrations_per_cm": [2036, 2037, 2190, 2195, 2203, 2206, 2237, 2238], "bonded_neighbours_Å": {"Ge4": "Si83 2.39, Ge16 2.44, Ge7 2.44, Ge8 2.44", "Ge8": "Si84 2.40, Ge20 2.44, Ge5 2.44, Ge4 2.44", "Si83": "H89 1.48, H88 1.49, H90 1.49, Ge4 2.39", "Si84": "H85 1.48, H87 1.49, H86 1.49, Ge8 2.40"}, "loewdin_charges_e": {"Ge4": -0.03, "Ge8": -0.03, "Si83": 0.42, "Si84": 0.42, "mean of all atoms": 0.03}, "gap_eV": {"r²SCAN+rVV10": 2.09, "HSE06-D3(BJ)": 2.45}, "dipole_e_Å": 0.0}]}, "structures": {"about": "Positions in Å of the reacting groups and the atoms that hold them, with the vacuum along +z. The slab is periodic in its plane, so two bonded atoms may be printed a cell apart. The minima and saddles are r²SCAN+rVV10's.", "the path's start": "Ge4 1.92 3.94 15.63; Ge5 5.98 4.26 15.16; Ge7 0.08 5.58 15.20; Ge8 3.80 5.33 14.89; Ge16 2.03 2.90 13.32; Ge20 3.98 7.09 13.19; Si83 3.23 5.12 19.01; Si84 4.33 6.83 17.86; H85 4.02 6.77 16.36; H86 3.88 8.18 18.29; H87 5.81 6.73 17.96; H88 3.48 5.37 20.46; H89 1.78 5.17 18.75; H90 3.79 3.80 18.64", "the saddle": "Ge4 2.03 4.13 15.40; Ge5 6.07 4.25 15.20; Ge7 0.07 5.62 15.20; Ge8 4.01 5.56 15.06; Ge16 1.96 2.84 13.27; Ge20 4.01 7.13 13.17; Si83 2.50 3.71 17.89; Si84 3.55 6.00 17.58; H85 4.23 6.81 16.26; H86 2.60 7.12 17.81; H87 4.76 6.25 18.41; H88 2.37 4.31 19.28; H89 1.33 2.76 17.98; H90 3.74 2.90 17.88", "the path's end": "Ge4 2.01 4.23 15.22; Ge5 5.98 4.26 15.18; Ge7 0.02 5.64 15.18; Ge8 3.99 5.67 15.22; Ge16 2.00 2.81 13.24; Ge20 4.00 7.09 13.24; Si83 2.06 3.16 17.36; Si84 3.94 6.73 17.37; H85 4.09 8.20 17.32; H86 2.64 6.41 18.01; H87 5.04 6.16 18.20; H88 0.97 3.73 18.20; H89 1.90 1.69 17.31; H90 3.37 3.47 18.00"}, "run_times": ["relaxations with the learned potential PET-MAD and D3(BJ) (82 atoms): 18 s on 8 vCPUs (Intel Xeon).", "search for the step's paths with the learned potential PET-MAD and D3(BJ) (90 atoms): 2,264 s on 16 vCPUs (Intel Xeon).", "r²SCAN+rVV10 relaxation in our DFT code, with the learned potential PET-MAD choosing the steps, 3 runs (82 to 90 atoms): 102 to 250 s each on 16 vCPUs (AMD EPYC).", "r²SCAN+rVV10 single point in our DFT code, with a search for lower electronic states, 6 runs (82 to 90 atoms): 155 to 219 s each on 16 vCPUs (AMD EPYC, Intel Xeon).", "r²SCAN+rVV10 relaxation of a molecule in our DFT code, with the learned potential PET-MAD choosing the steps (8 atoms): 16 s on 8 vCPUs (AMD EPYC).", "r²SCAN+rVV10 single point of a molecule in our DFT code, with a search for lower electronic states (8 atoms): 25 s on 8 vCPUs (AMD EPYC).", "r²SCAN+rVV10 search for saddles and their ends in our DFT code, with the learned potential PET-MAD choosing the steps (90 atoms): 2,430 s on 16 vCPUs (AMD EPYC).", "rev-vdW-DF2 single point of a molecule in our DFT code, with a search for lower electronic states (8 atoms): 11 s on 8 vCPUs (AMD EPYC).", "RPBE single point of a molecule in our DFT code, with a search for lower electronic states (8 atoms): 6 s on 8 vCPUs (AMD EPYC).", "HSE06-D3(BJ) single point of a molecule in our DFT code, with a search for lower electronic states (8 atoms): 13 s on 8 vCPUs (AMD EPYC).", "rev-vdW-DF2 single point in our DFT code, with a search for lower electronic states (82 atoms): 182 s on 16 vCPUs (AMD EPYC).", "RPBE single point in our DFT code, with a search for lower electronic states (82 atoms): 160 s on 16 vCPUs (Intel Xeon).", "HSE06-D3(BJ) single point in our DFT code, with a search for lower electronic states (82 atoms): 23 s on one H200.", "rev-vdW-DF2 single points on 3 structures in our DFT code, with a search for lower electronic states (90 atoms): 352 s on 16 vCPUs (AMD EPYC).", "RPBE single points on 3 structures in our DFT code, with a search for lower electronic states (90 atoms): 321 s on 16 vCPUs (AMD EPYC).", "HSE06-D3(BJ) single points on 3 structures in our DFT code, with a search for lower electronic states (90 atoms): 72 s on one H200.", "r²SCAN+rVV10 force constants by finite differences in our DFT code, 4 runs (82 to 90 atoms): 974 to 2,039 s each on 16 vCPUs (AMD EPYC).", "r²SCAN+rVV10 force constants by finite differences in our DFT code (8 atoms): 80 s on 8 vCPUs (AMD EPYC).", "single points of a molecule or a capped cluster in HSE06-D3(BJ), ωB97M-V, r²SCAN+rVV10, in a triple-zeta basis, in our DFT code, 5 runs (8 to 26 atoms): 5 to 51 s each on 8 vCPUs (AMD EPYC).", "CCSD(T) of a molecule or a capped cluster in a triple-zeta basis, with MP2 in a quadruple-zeta one, in our DFT code, 4 runs (18 to 26 atoms): 76 to 236 s each on 32 vCPUs (AMD EPYC, Intel Xeon).", "CCSD(T) of a molecule or a capped cluster in a triple-zeta basis, with MP2 in a quadruple-zeta one, in our DFT code (8 atoms): 6 s on 8 vCPUs (AMD EPYC)."]}